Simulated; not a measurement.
{"formula": "ScAu", "space_group": "Pm-3m", "property": "relaxed structure and ground state", "method": {"name": "optB88-vdW", "program": "VASP 6.6.1", "in_general": "The crystal is relaxed with density functional theory in VASP, a plane-wave PAW code, using optB88-vdW, a nonlocal van der Waals functional, with spin. DFT starts from a learned potential's guess (PET-MAD or PET-OMat) where that lies near the starting structure, and from the starting structure too where the guess goes far. A few collinear magnetic orders are tried wherever a moment survives, and the relaxation keeps the starting symmetry unless such an order lowers it. All this is at 0 K, for perfectly ordered crystals, without zero-point energy, spin–orbit coupling or a Hubbard U. VASP gives the energies, forces and stresses, and our own optimiser moves the atoms and the cell, with the stress corrected for the finite cutoff."}, "values": {"volume_Å3_per_atom": 19.5, "density_g_per_cm3": 10.3, "formation_energy_eV_per_atom": -0.876, "band_gap_eV": 0.0, "magnetic_order": "none"}, "structure": {"cell": {"a": 3.391}, "sites": [["Sc", "1a", 0, 0, 0], ["Au", "1b", 0.5, 0.5, 0.5]], "relaxed_in": "optB88-vdW", "starting_structure": "a measured one from the Crystallography Open Database", "before_relaxation": {"space_group": "Pm-3m", "cell": {"a": 3.37}, "sites": [["Sc", "1a", 0, 0, 0], ["Au", "1b", 0.5, 0.5, 0.5]]}}, "measured": ["Measured at an unlisted temperature: a = 3.370 Å (Transactions of the Metallurgical Society of AIME 224, 1082, 1962; COD 1510291). The relaxed volume is 1.9% larger."], "notes_on_the_results": {"notes": ["Relaxed ScAu: space group Pm-3m, 2 atoms in the primitive cell, 19.50 Å³ per atom, 10.30 g/cm³", "Neighbours: Sc has 8 Au at 2.94 Å and 6 Sc at 3.39 Å. Au has 8 Sc at 2.94 Å and 6 Au at 3.39 Å.", "Formation energy: −0.876 eV per atom, from hcp Sc (space group P6_3/mmc) and fcc Au (space group Fm-3m).", "Magnetism: no moments. No lower state came from starting with parallel or opposed spins.", "Band gap (optB88-vdW): none, so it is a metal. The density of states at the Fermi level, averaged over about 0.1 eV, is 0.75 per eV per atom."]}, "run_times": {"this_calculation": ["VASP, optB88-vdW single point, 7 runs (light settings): from 14 s (2 atoms, 11×11×11 k-mesh) to 49 s (4 atoms, 512 k-points, spin-polarised) on 16 vCPUs, summing to 3.4 min.", "The learned potential PET-OMat, finite-difference Hessian to precondition DFT's relaxation, 2 runs (2 atoms): 8 to 11 s each on 4 vCPUs (AMD EPYC).", "VASP, optB88-vdW relaxation, 2 runs (2 atoms, 3 steps): 41 s (1,372 k-points) and 47 s (2,916 k-points) on 16 vCPUs (Intel Xeon).", "VASP, optB88-vdW single point with band energies (2 atoms, 1,024 k-points, bands at 118 k-points): 29 s on 16 vCPUs (Intel Xeon).", "Together these used 87 vCPU-minutes."]}}